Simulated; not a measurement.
{"formula": "YMn2S4", "space_group": "P-1", "property": "band gap", "method": {"name": "HSE06, without phonons or spin–orbit coupling", "program": "dft", "known_error": "In our tests on 44 magnetic insulators of 3d metals, HSE06 missed the measured gap, mostly an edge of absorption, by 0.7 eV on average, and was usually too wide."}, "notes": ["Whether the gap is direct is judged in the zone of the magnetic cell, which is twice as large as the crystal's primitive cell and folds its bands.", "HSE06 can hold up moments and open a false gap in a compound that is really a metal, as many with one d electron or a mixed valence are.", "The remaining notes are on the crystal's structure and ground state.", "r²SCAN can choose the wrong magnetic order, or give one to a crystal that really has none."], "caution": "The crystal's structure or ground state is in some doubt; see the notes after the results.", "structure": {"cell": {"a": 7.371, "b": 7.604, "c": 12.951, "alpha": 87.54, "beta": 73.65, "gamma": 61.4}, "sites": [["Y", "1a", 0, 0, 0], ["Y", "1g", 0, 0.5, 0.5], ["Y", "2i", 0.4996, 0.249, 0.2499], ["Mn", "2i", 0.0005, 0.2506, 0.2493], ["Mn", "2i", 0.0001, 0.7491, 0.2513], ["Mn", "2i", 0.3711, 0.8142, 0.436], ["Mn", "2i", 0.3727, 0.3135, 0.9354], ["S", "2i", 0.216, 0.1421, 0.3727], ["S", "2i", 0.2183, 0.6424, 0.8724], ["S", "2i", 0.2223, 0.8743, 0.6316], ["S", "2i", 0.2231, 0.3722, 0.1308], ["S", "2i", 0.2374, 0.3657, 0.6386], ["S", "2i", 0.2367, 0.8671, 0.1392], ["S", "2i", 0.2435, 0.1279, 0.8585], ["S", "2i", 0.245, 0.626, 0.3578]], "relaxed_in": "r²SCAN", "starting_structure": "a calculated one from the Materials Project"}, "values": {"band_gap_eV": 1.08, "gap_type": "indirect", "least_direct_gap_eV": 1.2}, "ground_state": {"method": "r²SCAN", "program": "dft", "energy_above_hull_meV_per_atom": 76, "band_gap_eV": 0.56, "magnetic_order": "antiferromagnetic"}, "notes_on_the_results": {"notes": ["The remaining notes are on the crystal's structure and ground state.", "The crystal's structure is within 0.1 Å of space group C2/c.", "The crystal's relaxation began in space group Imma with 14 atoms in the primitive cell, and didn't keep that symmetry.", "Another structure of this formula, one from the Materials Project in space group Imma, lies 9 meV per atom below the crystal.", "Against the structure on which the magnetic orders were first compared, the lowest one's relaxation strains the crystal by up to 3.8% and shifts atoms by up to 0.13 Å."]}, "run_times": {"this_property": ["HSE06 single point with band energies (56 atoms, 4 k-points, bands at 6 k-points, spin-polarised): 2.7 min on 32 vCPUs (Intel Xeon)."]}}